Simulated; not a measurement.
{"subject": "Diffusion of one Ta adatom on bare MgO(100)", "series": ["Adatoms on bare MgO(100), in which the adatom changes", "Ta adatoms on bare faces of compounds and semiconductors, in which the substrate changes"], "substrate": "The cell has Mg₄₈O₄₈ and one adatom, in 11.87 × 11.87 Å at 90°, and is 19.7 Å high. The slab was cut from the bulk crystal, with 3 planes, of which the lowest is held. Its back is bare. Its lattice constants are r²SCAN+rVV10's. The clean slab was relaxed in each semilocal method, also from one random shake, which found nothing lower by over 0.02 eV.", "method": {"r²SCAN+rVV10": "Plane-wave PAW in the DFT code, with a cutoff of 570 eV (the middle of a smooth one), 2 × 2 k-points shifted off Γ, Gaussian smearing of 0.01 eV extrapolated to zero, and a dipole correction. Spin is collinear, with a free moment. Each site and saddle is converged to 0.03 eV/Å on DFT's own forces, and each saddle's DFT curvature along its path is negative or nearly zero, unless a doubt says otherwise. Forces had an SCF tolerance of 1e-6 eV an atom, which is looser than the default. Each energy had the default, and the program's search for lower electronic states.", "rev-vdW-DF2": "Converged in the same way in the same cell, with a cutoff of 510 eV. Its points began at r²SCAN+rVV10's, and it had no search of its own for other sites or paths.", "PBEsol": "Converged in the same way in the same cell, with a cutoff of 510 eV. Its points began at r²SCAN+rVV10's, and it had no search of its own for other sites or paths.", "HSE06+D3(BJ)": "Single points on r²SCAN+rVV10's structures, at 510 eV, with the search for lower electronic states. D3 has its published weights, under which its coefficients can jump along a path, so the barriers are HSE06's without it. Only each route's highest saddle was repeated.", "search": "The learned potential PET-MAD-S v1.6.0, corrected to this case's 33 r²SCAN+rVV10 points, proposed the structures. From 6 unlike places it found 1 site and traced 1 path between sites. Exchange with the surface's atoms isn't covered. Every energy here is DFT's, but which sites a saddle joins, and the stability of each point in other directions, rest on that corrected potential. One more round let routes stop at minima beneath the surface that lie above the lowest site, and gave no clearly lower route on the corrected potential.", "left_out": "The energies have no zero-point or thermal part, and no spin–orbit coupling. The cell is neutral, and the surface has no defects but those named."}, "known_errors": ["Against 87 measured barriers on flat faces, mostly of metals, r²SCAN+rVV10's median error is 26% (0.08 eV), more often too high than too low, which misses our mark of 20%. Between cases that share an adatom or a substrate and differ by over 0.1 eV, it has the right order in 169 of 186 pairs, with a mean error of 47% of the mean difference. The measurements have errors too, and those of different laboratories sometimes differ severalfold. Only 9 of them aren't on metals (Ge(001), Si(001), TiO2(110), graphene), and there the median error is 31% (0.09 eV), or 26% in PBEsol.", "Against 26 measured adsorption energies of metal atoms, nearly all on metals, r²SCAN+rVV10's median error is 26% (0.53 eV; always guessing the measured median gives 15%), and it binds too strongly in 21. That misses our mark of 10%.", "A harder search from other starts, begun on another potential, was made for 19 random cases of this sort (4 slower ones, on the less symmetric faces above all, had not ended, and may do worse). It changed 1 of 18 barriers by over 0.03 eV (+0.12 eV), and 3 more had a value in only one of the searches. Rearranged structures are only met by chance, and it met one over 0.1 eV below the usual search's lowest in 4 of those cases. In one its lowest site was 0.1 eV (3%) lower.", "Thicker or wider slabs of this sort weren't tried with an adatom."], "meanings": "An adsorption energy is from the clean slab and the free atom, and is negative where the atom binds. A barrier for hopping is the highest saddle on the lowest route that was found from the adatom's lowest site to a copy of it, less that site's energy. A structure counts as rearranged, and not as a site, if an atom of the slab has left its place, or if the adatom lies over 2 Å below where it would touch the slab from above (by covalent radii).", "doubts": ["Some of these results are doubtful; see the notes after them."], "energies_eV": {"barrier for hopping, in the easiest direction": {"r²SCAN+rVV10": 0.55, "rev-vdW-DF2": 0.7, "PBEsol": 0.718, "HSE06": 0.672}, "adsorption energy": {"r²SCAN+rVV10": -1.94, "rev-vdW-DF2": -1.903, "PBEsol": -2.206, "HSE06+D3(BJ)": -2.092}}, "agreement_between_methods": ["The barrier for hopping spans 0.168 eV among these 4 methods, or 25% of their mean size.", "The adsorption energy spans 0.303 eV among these 4 methods, or 15% of their mean size.", "They agree on the sign of each energy that more than one of them gives."], "rates_per_second": {"about": "At 25, 100, 250 and 400 °C, for crossing one copy of that saddle from the site that its barrier counts from, by transition-state theory with no tunnelling or recrossing. Every method takes r²SCAN+rVV10's prefactors, which treat the adatom alone, on a held slab, as a quantum harmonic oscillator. The prefactors haven't been checked against measurements, and an error of 0.1 eV in a barrier changes a rate 49-fold at 25 °C and 5.6-fold at 400 °C.", "hopping, in the easiest direction": {"prefactor": "1.3e12, 1.3e12, 1.3e12, 1.3e12 (from vibrations of 1.4, 1.5 and 4.8 THz at the site, and 2.5 and 3.1 THz across the saddle)", "r²SCAN+rVV10": "6.5e2, 4.8e4, 6.5e6, 9.8e7", "rev-vdW-DF2": "1.9e0, 4.5e2, 2.3e5, 7.4e6", "PBEsol": "9.4e-1, 2.6e2, 1.6e5, 5.4e6", "HSE06": "5.7e0, 1.1e3, 4.3e5, 1.2e7", "fastest_over_slowest": "6.9e2, 1.9e2, 42, 18"}}, "routes_in_r²SCAN+rVV10": {"barrier for hopping, in the easiest direction": "Routes of this height span the whole plane. On the corrected potential one of them has 1 move, of 3.0 Å, and advances by (0.0, 3.0) Å."}, "sites_and_saddles_in_r²SCAN+rVV10": {"lowest site": {"nearest_neighbours_A": "1 O at 1.92", "height_over_the_clean_slab's_outermost_atom_A": 2.11, "most_displaced_atom_of_the_slab": "O, by 0.19 Å", "adatom's_Bader_charge_e": -0.12, "adatom's_Hirshfeld_moment_muB": 0.96, "cell's_moment_muB": 1.0, "highest_filled_and_lowest_empty_level_at_the_sampled_k_points_from_the_vacuum_eV": {"r²SCAN+rVV10": [-3.01, -1.75], "HSE06+D3(BJ)": [-3.21, -1.59]}, "atoms_around_the_adatom_A": "Ta 0.00 0.00 0.00; O -0.02 0.00 -1.92; Mg 1.54 1.57 -2.09; Mg 1.54 -1.57 -2.09; Mg -1.60 1.57 -2.09; Mg -1.60 -1.57 -2.09; O 2.95 0.00 -2.14; O -0.03 2.98 -2.14; O -0.03 -2.98 -2.14; O -3.01 0.00 -2.14"}, "saddle of the hop": {"energy_over_the_lowest_site_eV": 0.55, "nearest_neighbours_A": "1 O at 2.38, 1 O at 2.40, 2 Mg at 2.70", "height_over_the_clean_slab's_outermost_atom_A": 2.06, "most_displaced_atom_of_the_slab": "Mg, by 0.16 Å", "adatom's_Bader_charge_e": -0.05, "adatom's_Hirshfeld_moment_muB": 2.65, "cell's_moment_muB": 3.0, "highest_filled_and_lowest_empty_level_at_the_sampled_k_points_from_the_vacuum_eV": {"r²SCAN+rVV10": [-3.27, -2.04], "HSE06+D3(BJ)": [-3.56, -1.76]}, "adatom's_rough_share_of_the_motion_along_the_path": 0.94, "atoms_around_the_adatom_A": "Ta 0.00 0.00 0.00; O 1.40 0.00 -1.92; O -1.43 0.00 -1.93; Mg -0.01 1.64 -2.15; Mg -0.01 -1.64 -2.15; Mg 2.95 1.51 -2.05; Mg 2.95 -1.51 -2.05; Mg -2.98 -1.51 -2.05; Mg -2.98 1.51 -2.05; O 1.49 3.01 -2.12; O 1.49 -3.01 -2.12; O -1.51 3.01 -2.12; O -1.51 -3.01 -2.12"}}, "clean_surface": {"band_edges_on_a_Γ_centred_2x2_mesh_from_the_vacuum_eV": {"r²SCAN+rVV10": [-5.46, -1.36], "HSE06+D3(BJ)": [-6.11, -1.22]}, "the_same_at_the_k_points_of_the_adatom's_runs,_which_can_miss_the_edges": {"r²SCAN+rVV10": [-5.54, -1.15], "HSE06+D3(BJ)": [-6.19, -1.01]}}, "free_atom": {"moment_muB": {"r²SCAN+rVV10": 3.0, "rev-vdW-DF2": 3.0, "PBEsol": 3.0, "HSE06+D3(BJ)": 3.0}}, "notes_on_the_results": {"doubts": ["In r²SCAN+rVV10 the spin differs between a site and its saddle. The barrier assumes that it changes freely, and a crossing of the two states elsewhere on the path could lie higher.", "The methods give the adatom unlike spins at its lowest site, with 1.0 μB in r²SCAN+rVV10, 2.7 μB in rev-vdW-DF2, 2.6 μB in PBEsol and 2.7 μB in HSE06+D3(BJ)."]}, "run_times": ["r²SCAN+rVV10 relaxation of a clean slab (96 atoms): 101 s on 16 vCPUs (AMD EPYC).", "search for sites and paths on the learned potential PET-MAD-S v1.6.0 (97 atoms): 195 s on 8 vCPUs (AMD EPYC).", "r²SCAN+rVV10 single points that steer the search in the DFT code, 4 runs (97 atoms): 213 to 1,910 s each on 16 vCPUs (AMD EPYC, AMD EPYC 9755, Intel Xeon).", "search for sites and paths on the learned potential PET-MAD-S v1.6.0, corrected to the DFT points so far, 5 runs (97 atoms): 84 to 284 s each on 8 vCPUs (AMD EPYC, Intel Xeon).", "r²SCAN+rVV10 points that settle a minimum, and its search for lower states, in the DFT code, 2 runs (97 atoms): 2,147 to 3,134 s each on 16 vCPUs (AMD EPYC, Intel Xeon).", "r²SCAN+rVV10 points that settle a saddle, and its search for lower states, in the DFT code, 2 runs (97 atoms): 1,449 to 2,196 s each on 16 vCPUs (AMD EPYC, Intel Xeon).", "r²SCAN+rVV10 single point of a clean slab, with the search for lower states, in the DFT code (96 atoms): 78 s on 16 vCPUs (AMD EPYC).", "r²SCAN+rVV10 states of a free atom in the DFT code (1 atoms): 64 s on 8 vCPUs (AMD EPYC).", "r²SCAN+rVV10 single point of a clean slab, for its band edges, in the DFT code (96 atoms): 11 s on one H200.", "r²SCAN+rVV10 single points for the adatom's vibrations in the DFT code, 2 runs (97 atoms): 285 to 528 s each on 16 vCPUs (AMD EPYC).", "rev-vdW-DF2 relaxation of a clean slab, 2 runs (96 atoms): 23 to 86 s each on 16 vCPUs (AMD EPYC).", "rev-vdW-DF2 single point of a clean slab, with the search for lower states, in the DFT code (96 atoms): 56 s on 16 vCPUs (AMD EPYC).", "rev-vdW-DF2 states of a free atom in the DFT code (1 atoms): 44 s on 8 vCPUs (AMD EPYC).", "rev-vdW-DF2 points that settle a minimum, and its search for lower states, in the DFT code (97 atoms): 1,144 s on 16 vCPUs (Intel Xeon).", "rev-vdW-DF2 points that settle a saddle, and its search for lower states, in the DFT code (97 atoms): 401 s on 16 vCPUs (AMD EPYC).", "PBEsol relaxation of a clean slab, 2 runs (96 atoms): 11 to 59 s each on 16 vCPUs (AMD EPYC).", "PBEsol single point of a clean slab, with the search for lower states, in the DFT code (96 atoms): 64 s on 16 vCPUs (AMD EPYC).", "PBEsol states of a free atom in the DFT code (1 atoms): 22 s on 8 vCPUs (AMD EPYC).", "PBEsol points that settle a minimum, and its search for lower states, in the DFT code (97 atoms): 1,252 s on 16 vCPUs (Intel Xeon).", "PBEsol points that settle a saddle, and its search for lower states, in the DFT code (97 atoms): 364 s on 16 vCPUs (AMD EPYC).", "HSE06+D3(BJ) single point of a clean slab, with the search for lower states, in the DFT code (96 atoms): 37 s on one H200.", "HSE06+D3(BJ) states of a free atom in the DFT code (1 atoms): 63 s on 8 vCPUs (AMD EPYC).", "HSE06+D3(BJ) single point of a clean slab, for its band edges, in the DFT code (96 atoms): 11 s on one H200.", "HSE06+D3(BJ) single points, with the search for lower states, in the DFT code (97 atoms): 210 s on one H100."]}